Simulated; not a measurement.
{"formula": "Mn2NiAuN", "space_group": "P4/mmm", "property": "Bader charges", "method": {"name": "r²SCAN, with Bader's analysis of the density", "program": "our DFT code", "known_error": "In our tests on over 100 crystals, our DFT code's and VASP's mean charges of an element differed by 0.01 e in the median, and by about 0.3 e at most, in perchlorates, where our DFT code's match a calculation with all the electrons."}, "notes": ["A Bader charge is not an oxidation state: in a salt it's usually smaller, and in an alloy it also counts how the atoms share the space.", "Our own script averages the atoms' charges, and gives any maximum of the density on a bond between two like atoms of a non-metal or metalloid to those atoms.", "Electrons between the atoms, as in an electride, count as an atom's unless the density has a maximum there.", "The values leave out spin–orbit coupling.", "The remaining notes are on the crystal's structure and ground state.", "r²SCAN can give a metal moments that are too large, or that the real one lacks, and can choose the wrong order.", "r²SCAN's large moments on Mn made several metals' volumes over 5% too large in our tests."], "values": {"mean_charges_e": {"Mn": 1.1, "Ni": 0.38, "Au": -1.07, "N": -1.51}, "mean_basin_volumes_Å3": {"Mn": 10.0, "Ni": 10.9, "Au": 21.7, "N": 9.3}}, "structure": {"cell": {"a": 4.02, "c": 3.826}, "sites": [["Mn", "2e", 0, 0.5, 0.5], ["Ni", "1a", 0, 0, 0], ["Au", "1c", 0.5, 0.5, 0], ["N", "1b", 0, 0, 0.5]], "relaxed_in": "r²SCAN", "starting_structure": "a calculated one from the Open Quantum Materials Database"}, "ground_state": {"method": "r²SCAN", "program": "our DFT code", "energy_above_hull_meV_per_atom": 0, "magnetic_order": "antiferromagnetic"}, "run_times": {"this_property": ["Our DFT code, r²SCAN single point with Bader charges (10 atoms, 720 k-points, spin-polarised): 50 s on 4 vCPUs (AMD EPYC)."]}}